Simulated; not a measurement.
{"property": "hyperfine couplings of a paramagnetic defect, as ESR and ENDOR would see them", "host": "zinc-blende GaP", "formula": "GaP", "defect": "Ga on a site of P", "symbol": "Ga_P", "charge": 0, "spin_S": "1", "method": "Every coupling is calculated by DFT, and not measured, in the plane-wave PAW program VASP 6.6.1 (a patched build), with the tensors as in Szász, Hornos, Marsman and Gali (Phys. Rev. B 88, 075202). Each is under its method's name: the screened hybrid HSE06; DD-PBE0, an unscreened hybrid with a share of 1/ε∞ = 0.107 of exact exchange (with ε∞ from r²SCAN in our DFT code); the meta-GGA r²SCAN; or the GGA PBEsol. With less exact exchange a trapped carrier tends to spread further. The cell has 216 sites, on r²SCAN's lattice from our DFT code, with one mean-value k-point, a cutoff of 280 eV and the PAW files Ga_GW and P_GW. The starting structure and the spin came from an earlier search over sites, shapes and spins, in r²SCAN and HSE06 in our DFT code. HSE06 relaxed it at that spin, aiming at forces under 0.05 eV/Å. Each method was then made self-consistent at that one structure and spin, from HSE06's orbitals. To show the one k-point's error, which is probably smaller in the hybrids, PBEsol was also run on a 2×2×2 Monkhorst–Pack mesh. It leaves out the frozen core's polarisation at Ga and P. No quadrupole coupling is given for Ga, as the field gradient there depends too much on the PAW file or on spin–orbit coupling. No zero-field splitting is given, since this method can't give one for spins on heavier atoms or on separate anions. The calculation is scalar-relativistic, with no spin–orbit coupling, and so has no g shift and no orbital term. It has no vibrations either. Nuclear spins, moments and abundances are from EasySpin's table, after Stone (IAEA INDC(NDS)-0658 and 0650).", "lab_check": "For nuclei other than transition-metal guests' own, the method passed its check against 73 measured couplings of 45 centres: HSE06's median error in a coupling's size was 7%, with 65 within 30%. DD-PBE0's was 7%, r²SCAN's 10% and PBEsol's 19%. HSE06's median error in 16 measured quadrupole couplings' sizes was 8%, and 58 of 71 centres had the point group of their source's model. Signs weren't checked, and many of the measured values were read from abstracts or from others' tables. Another 8 measured centres have no finished calculation.", "known_error": "In tests in HSE06 on a few centres, the largest coupling of the atom with the most spin changed by up to 7% in a cell twice as large (5 centres, in SiC, AlN, Si₃N₄ and HfO₂), by up to 3% with a higher cutoff and finer grids (9 centres), and by under 1% when relaxed further (10). In the first two of those tests, weaker couplings changed by up to 11% and 6%. All of those were at the Γ point. For five more centres in smaller cells of InGaZnO₄, In₂O₃ and ZnO, three of them at a mean-value point, the higher cutoff and finer grids changed none by over 4%. In narrower gaps the spin reaches further, and the errors are larger: for Se⁺ in Si, in PBEsol, 512 sites on a mesh changed the nearest Si's coupling by about 20%, and a weaker one by over a factor of two. Each PAW file was tested on a few small radicals or free ions, against all-electron X2C in PySCF in the same functional, with the coupling's operator by our own code. Each isotope below has VASP's error in a for the worst test with s-like spin, and for the worst with pure p or d spin, whose a comes from polarisation alone, where there was such a test. Those errors are percentages of the all-electron HSE06 value, and a positive one lies on the side away from zero. With p or d spin, much of r²SCAN's and PBEsol's difference from HSE06 in a is this error in the core's treatment, so b and the atoms' spins compare the functionals more fairly. The field gradients weren't tested in that way. Quadrupole couplings of B, Zn, Ga, Ge and In may be somewhat off. Searching 47 defects again, with three times the random moves, found a state that was over 0.1 eV lower at 5 of their 154 stable charges (3%), all in oxides.", "definitions": "Couplings are for H = S·A·I, with the state's whole spin S, and include the sign of the isotope's magnetic moment. The isotropic part a is the contact term. The axial part b is half of the dipolar principal value of largest size, so an axial tensor has a + 2b along its axis and a − b across it. At g = 2, 28.0 MHz splits a line by 1 mT. Vzz is the electric field gradient's principal value of largest size, and η is |Vxx − Vyy|/|Vzz|. In the methods other than HSE06, b and Vzz are from the principal values whose axes lie nearest to HSE06's. An atom's spin is the net spin, in electrons, of all the space that is nearer to it than to any other atom, so a vacancy's is shared among its neighbours. The parts by angular momentum are those within its PAW sphere, which misses much of a diffuse orbital and can take in some of a neighbour's. Places are in Å from the defect's middle. They and the axes are in the Cartesian frame of the primitive cell below. A small v is a vacancy.", "notes": ["Another state, with S = 0, was relaxed too, and in HSE06 lies 0.06 eV above this one, which is too close to tell which is the ground state."], "structure_in_HSE06": {"in_words": "One Ga lies on a 4-fold site of P, with 4 Ga at 2.35 to 2.50 Å.", "atoms_as_element_x_y_z_spin": ["Ga 0.00 0.00 0.00 0.55", "Ga 1.36 -1.36 1.35 0.00", "Ga -1.50 1.50 1.31 0.21", "Ga -1.51 -1.32 -1.50 0.21", "Ga 1.32 1.51 -1.50 0.21"]}, "spin_on_all_atoms_by_element": {"HSE06": {"Ga": 1.32, "P": 0.68}, "DD-PBE0": {"Ga": 1.26, "P": 0.73}, "r²SCAN": {"Ga": 1.26, "P": 0.74}, "PBEsol": {"Ga": 1.18, "P": 0.82}, "PBEsol on the mesh": {"Ga": 1.21, "P": 0.79}}, "isotopes": {"⁶⁹Ga": {"I": "3/2", "γ/2π_MHz/T": 10.248, "Q_barn": 0.171, "natural_abundance_percent": 60.108, "tests_on_radicals": {"with s-like spin": {"all_electron_a_in_HSE06_MHz": 1783, "VASP's_error_percent": {"HSE06": 1, "r²SCAN": -4, "PBEsol": 1}}, "with pure p spin": {"all_electron_a_in_HSE06_MHz": -310, "VASP's_error_percent": {"HSE06": 6, "r²SCAN": 39, "PBEsol": 2}}, "VASP's_error_in_b_in_HSE06_percent": 3}}, "³¹P": {"I": "1/2", "γ/2π_MHz/T": 17.251, "natural_abundance_percent": 100.0, "tests_on_radicals": {"with s-like spin": {"all_electron_a_in_HSE06_MHz": 1159, "VASP's_error_percent": {"HSE06": 2, "r²SCAN": -4, "PBEsol": 3}}, "with pure p spin": {"all_electron_a_in_HSE06_MHz": 131, "VASP's_error_percent": {"HSE06": 14, "r²SCAN": -21, "PBEsol": 31}}, "VASP's_error_in_b_in_HSE06_percent": -1}}}, "about_the_shells": "No symmetry was imposed on the runs. The approximate point group has those of the crystal's operations that keep the nearby atoms within 0.07 Å (0.2 Å in a flexible network, if its bonds match), and the main spins and their couplings within 15%, in HSE06 or on a mesh if one was run. Spins and tensors are averaged over it, since the supercell and its k-point often have less symmetry than the defect. Where they split like nuclei by more than that, the group found is too low. A shell is the nuclei of one element that lie about as far from the defect's middle and whose principal values match within about 5% of the largest, by symmetry or by chance. Its values are their mean, and its place, neighbours and axis are those of one of them. Only the defect's own atoms, those with the most spin and the most strongly coupled are given, and none that lies nearly as close to the defect's image in the next cell. The values are for one frozen structure, whose spin can be gathered on fewer atoms than ESR finds. A real centre that hops or tunnels between like distortions shows their average, and one on another of the host's sites may differ.", "approximate_point_group": "C3v", "shells": [{"nucleus": "⁶⁹Ga", "count": 1, "role": "the defect's own and the one with the most spin in HSE06", "place_Å": "0.00 0.00 0.00", "neighbours": "4 Ga at 2.35 to 2.50 Å", "spin_on_each_atom": {"HSE06": 0.547, "DD-PBE0": 0.511, "r²SCAN": 0.514, "PBEsol": 0.457, "PBEsol on the mesh": 0.463}, "spin_in_its_sphere_in_HSE06": {"s": -0.002, "p": 0.467, "d": 0.025}, "isotropic_a_MHz": {"DD-PBE0": -70.0, "PBEsol": -22.0, "PBEsol on the mesh": -22.1}, "axial_b_MHz": {"HSE06": -46.0, "DD-PBE0": -42.9, "r²SCAN": -45.6, "PBEsol": -37.6, "PBEsol on the mesh": -35.3}, "principal_values_in_HSE06_MHz": [-185, -47.3, -47.3], "axis_of_b_in_HSE06": "0.58 -0.58 0.58"}, {"nucleus": "⁶⁹Ga", "count": 3, "place_Å": "-1.51 -1.32 -1.50", "from_the_nearest_atom_with_the_most_spin_Å": 2.5, "neighbours": "3 P at 2.33 to 2.36 Å and 1 Ga at 2.50 Å", "spin_on_each_atom": {"HSE06": 0.209, "DD-PBE0": 0.194, "r²SCAN": 0.195, "PBEsol": 0.175, "PBEsol on the mesh": 0.175}, "spin_in_its_sphere_in_HSE06": {"s": 0.027, "p": 0.153, "d": 0.018}, "isotropic_a_MHz": {"HSE06": 181, "DD-PBE0": 168, "r²SCAN": 162, "PBEsol": 158, "PBEsol on the mesh": 157}, "axial_b_MHz": {"HSE06": 33.0, "DD-PBE0": 30.4, "r²SCAN": 32.0, "PBEsol": 26.5, "PBEsol on the mesh": 26.3}, "principal_values_in_HSE06_MHz": [247, 149, 148], "axis_of_b_in_HSE06": "0.58 0.58 0.58"}, {"nucleus": "⁶⁹Ga", "count": 1, "place_Å": "1.36 -1.36 1.35", "from_the_nearest_atom_with_the_most_spin_Å": 2.35, "neighbours": "1 Ga at 2.35 Å and 3 P at 2.36 to 2.37 Å", "spin_on_each_atom": {"HSE06": 0.001, "DD-PBE0": 0.004, "r²SCAN": 0.001, "PBEsol": 0.008, "PBEsol on the mesh": 0.015}, "spin_in_its_sphere_in_HSE06": {"s": -0.009, "p": -0.013, "d": 0.012}, "isotropic_a_MHz": {"HSE06": -67.7, "DD-PBE0": -59.0, "r²SCAN": -49.1, "PBEsol": -48.7, "PBEsol on the mesh": -40.6}, "axial_b_MHz": {"HSE06": -1.02, "DD-PBE0": -0.76, "r²SCAN": -0.98, "PBEsol": -0.49, "PBEsol on the mesh": 0.83}, "principal_values_in_HSE06_MHz": [-69.7, -66.7, -66.7], "axis_of_b_in_HSE06": "0.58 -0.58 0.58"}, {"nucleus": "³¹P", "count": 6, "place_Å": "-2.78 0.05 2.67", "from_the_nearest_atom_with_the_most_spin_Å": 3.86, "neighbours": "4 Ga at 2.36 to 2.37 Å", "spin_on_each_atom": {"HSE06": 0.064, "DD-PBE0": 0.066, "r²SCAN": 0.066, "PBEsol": 0.066, "PBEsol on the mesh": 0.062}, "spin_in_its_sphere_in_HSE06": {"s": 0.004, "p": 0.035, "d": 0.002}, "isotropic_a_MHz": {"HSE06": 33.8, "DD-PBE0": 31.0, "r²SCAN": 40.9, "PBEsol": 30.4, "PBEsol on the mesh": 31.9}, "axial_b_MHz": {"HSE06": 11.6, "DD-PBE0": 11.8, "r²SCAN": 11.8, "PBEsol": 11.5, "PBEsol on the mesh": 10.4}, "principal_values_in_HSE06_MHz": [57.0, 22.6, 21.7], "axis_of_b_in_HSE06": "-0.68 -0.22 0.70"}, {"nucleus": "⁶⁹Ga", "count": 6, "place_Å": "-4.15 -4.04 -1.41", "from_the_nearest_atom_with_the_most_spin_Å": 5.96, "neighbours": "4 P at 2.36 to 2.37 Å", "spin_on_each_atom": {"HSE06": 0.017, "DD-PBE0": 0.018, "r²SCAN": 0.017, "PBEsol": 0.018, "PBEsol on the mesh": 0.018}, "spin_in_its_sphere_in_HSE06": {"s": 0.003, "p": 0.012, "d": 0.004}, "isotropic_a_MHz": {"HSE06": 17.7, "DD-PBE0": 17.6, "r²SCAN": 18.0, "PBEsol": 18.0, "PBEsol on the mesh": 23.5}, "axial_b_MHz": {"HSE06": 3.02, "DD-PBE0": 3.03, "r²SCAN": 3.13, "PBEsol": 2.98, "PBEsol on the mesh": 2.86}, "principal_values_in_HSE06_MHz": [23.8, 14.9, 14.5], "axis_of_b_in_HSE06": "0.54 0.56 0.62"}, {"nucleus": "³¹P", "count": 6, "place_Å": "-5.51 0.05 5.40", "from_the_nearest_atom_with_the_most_spin_Å": 7.72, "neighbours": "4 Ga at 2.36 Å", "spin_on_each_atom": {"HSE06": 0.017, "DD-PBE0": 0.019, "r²SCAN": 0.019, "PBEsol": 0.021, "PBEsol on the mesh": 0.017}, "spin_in_its_sphere_in_HSE06": {"s": 0.001, "p": 0.01}, "isotropic_a_MHz": {"PBEsol": 8.61, "PBEsol on the mesh": 11.8}, "axial_b_MHz": {"HSE06": 3.47, "DD-PBE0": 3.81, "r²SCAN": 3.84, "PBEsol": 4.23, "PBEsol on the mesh": 3.1}, "principal_values_in_HSE06_MHz": [15.5, 5.19, 5.01], "axis_of_b_in_HSE06": "-0.68 -0.25 0.68"}, {"nucleus": "³¹P", "count": 3, "place_Å": "-2.83 0.08 -2.82", "from_the_nearest_atom_with_the_most_spin_Å": 4.0, "neighbours": "4 Ga at 2.33 to 2.36 Å", "spin_on_each_atom": {"HSE06": 0.021, "DD-PBE0": 0.023, "r²SCAN": 0.022, "PBEsol": 0.024, "PBEsol on the mesh": 0.026}, "spin_in_its_sphere_in_HSE06": {"s": 0.001, "p": 0.011, "d": 0.001}, "isotropic_a_MHz": {"HSE06": 6.27, "DD-PBE0": 6.37, "r²SCAN": 9.52, "PBEsol": 6.86, "PBEsol on the mesh": 7.35}, "axial_b_MHz": {"HSE06": 4.44, "DD-PBE0": 4.62, "r²SCAN": 4.5, "PBEsol": 4.55, "PBEsol on the mesh": 4.97}, "principal_values_in_HSE06_MHz": [15.2, 2.58, 1.09], "axis_of_b_in_HSE06": "0.70 0.09 0.70"}, {"nucleus": "⁶⁹Ga", "count": 3, "place_Å": "-4.17 4.18 1.31", "from_the_nearest_atom_with_the_most_spin_Å": 6.05, "neighbours": "4 P at 2.35 to 2.36 Å", "spin_on_each_atom": {"HSE06": 0.009, "DD-PBE0": 0.01, "r²SCAN": 0.01, "PBEsol": 0.011, "PBEsol on the mesh": 0.011}, "spin_in_its_sphere_in_HSE06": {"s": 0.002, "p": 0.007, "d": 0.002}, "isotropic_a_MHz": {"HSE06": 11.4, "DD-PBE0": 11.7, "r²SCAN": 11.6, "PBEsol": 12.2, "PBEsol on the mesh": 12.1}, "axial_b_MHz": {"HSE06": 1.75, "DD-PBE0": 1.81, "r²SCAN": 1.86, "PBEsol": 1.82, "PBEsol on the mesh": 1.83}, "principal_values_in_HSE06_MHz": [14.9, 9.72, 9.56], "axis_of_b_in_HSE06": "-0.52 0.52 0.68"}], "agreement_between_methods": {"about": "Each is against HSE06. The overlap is 1 − Σ|s − s′|/Σ(|s| + |s′|) over all atoms, and is 1 where their spins are the same. The counts and the mean are over the shells above that have a principal value of 5 MHz or more in HSE06, and the mean is of the changes' sizes, in the principal value whose axis lies nearest to that of HSE06's largest.", "DD-PBE0": {"overlap_of_the_atoms'_spins": 0.96, "shells_with_the_same_sign_of_a": "8 of 8", "same_strongest_shell": true, "mean_change_in_the_largest_principal_value_percent": 6}, "r²SCAN": {"overlap_of_the_atoms'_spins": 0.96, "shells_with_the_same_sign_of_a": "8 of 8", "same_strongest_shell": true, "mean_change_in_the_largest_principal_value_percent": 14}, "PBEsol": {"overlap_of_the_atoms'_spins": 0.91, "shells_with_the_same_sign_of_a": "8 of 8", "same_strongest_shell": true, "mean_change_in_the_largest_principal_value_percent": 15}}, "host_crystal": {"space_group": "F-43m", "primitive_cell_Å": ["2.7260 -2.7260 0.0000", "-2.7260 0.0000 -2.7260", "2.7260 2.7260 0.0000"], "supercell_matrix": [[-3, -6, -3], [-3, 0, 3], [-3, 0, -3]], "nearest_image_Å": 16.4}, "run_times": ["a rough start in PBEsol or PBEsol+U, an HSE06 relaxation, and the couplings in HSE06 and then in the three other methods, and in PBEsol on a mesh, in VASP (216 atoms): 5,416 s on 32 vCPUs (Intel Xeon).", "a rough start in PBEsol or PBEsol+U and an HSE06 relaxation of the other state, in VASP (216 atoms): 3,750 s on 32 vCPUs (Intel Xeon)."]}